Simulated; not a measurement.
{"formula": "BaZrO3", "space_group": "I4/mcm", "property": "lattice thermal conductivity", "of": {"temperature_K": 600}, "method": {"name": "the phonons' Boltzmann equation by relaxation times, with three-phonon and isotope scattering, and wave-like tunnelling between branches, on forces from r²SCAN", "program": "The DFT code and phono3py 4.13, with our own scripts for the force constants", "known_error": "In our tests near 300 K, some in PBEsol, crystals that were too anharmonic for this method or had imaginary modes came out at 0.3 to 4 times the measured value."}, "notes": ["The remaining notes are on the crystal's structure and ground state.", "The gap in r²SCAN is typically 20 to 30% too narrow, by our tests."], "caution": "Some of these results are doubtful; see the notes after them.", "structure": {"cell": {"a": 5.946, "c": 8.412}, "sites": [["Ba", "4b", 0, 0.5, 0.25], ["Zr", "4c", 0, 0, 0], ["O", "4a", 0, 0, 0.25], ["O", "8h", 0.2429, 0.7429, 0]], "relaxed_in": "r²SCAN", "starting_structure": "a calculated one from the Materials Project"}, "values": {"conductivity_W_per_m_K": null}, "measured": ["The measured thermal conductivity of the lattice is 7.5 W/(m K), at 300 K, by the flash method, on a single crystal, for the crystal whose published structure has space group Pm-3m (Tachibana et al., Applied Physics Express, 2024).", "Defects scatter too, so a real sample's value tends to lie below a perfect crystal's."], "ground_state": {"method": "r²SCAN", "program": "dft", "energy_above_hull_meV_per_atom": 0, "magnetic_order": "none"}, "notes_on_the_results": {"notes": ["The conductivity isn't settled, since the fitted force constants give imaginary phonons, among them one of 26i cm⁻¹ at Γ, with 100% of its kinetic energy on O, so the crystal may be unstable at 0 K in this method, though the error from the fit or the k-points can be as large in a soft mode.", "With the imaginary modes simply left out, phono3py gives 2.8 W/(m K) at 600 K, as a mean over directions, with principal values from 2.8 to 2.9. That is by relaxation times and tunnelling, and without four-phonon scattering. It may be far off, and counts as no value. In our test in DFT, five real crystals with modes of up to 110i cm⁻¹ came out at 0.3 to 1.9 times their measured conductivities.", "In its harmonic spectrum, by frozen waves, a mode at Γ or on the zone's boundary is too soft, beside the calculation's noise, to be sure of its frequency or that it's real."]}, "run_times": {"this_property": ["Drawing of randomly displaced supercells: 1 s on 4 vCPUs (AMD EPYC).", "r²SCAN single point, 76 runs: from 7 s (30 atoms, 4 k-points) to 19 s (40 atoms, 2×2×2 k-mesh) on 4 vCPUs (AMD EPYC), summing to 17 min.", "r²SCAN single point, 10 runs (50 atoms): from 7 s (2×2×2 k-mesh) to 13 s (9 k-points) on 16 vCPUs (AMD EPYC), summing to 90 s.", "r²SCAN DFPT permittivity and Born charges with their ground state (10 atoms, 75 k-points, 75-point k-mesh for the density and further k-points of its own for the field's response): 11 s on 4 vCPUs (AMD EPYC).", "phono3py, harmonic phonons, after a fit of force constants to given forces (10 atoms, 810 q-points): 16 s on 16 vCPUs (AMD EPYC).", "phono3py, phonon Boltzmann transport by relaxation times with three-phonon scattering, after a fit of force constants to given forces (10 atoms, 810 q-points): 70 s on 16 vCPUs (AMD EPYC).", "Together these used 1.9 vCPU-hours."]}}